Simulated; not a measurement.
{"formula": "TmVO4", "space_group": "I4_1/amd", "property": "relaxed structure and formation energy", "method": {"name": "r²SCAN", "program": "our DFT code", "known_error": "On compounds of trivalent lanthanides with 4f in the core in our tests, it missed measured volumes by 1.5% and five formation enthalpies by 0.1 eV per atom on average. Its competing phases and elements may have used one too. Put on one zero, their energies agreed within 0.13 meV per atom in nine of ten, but about one magnetic run in fifty ended in another state."}, "notes": ["A learned potential took the relaxation's first steps, and DFT finished it. No distortion of lower symmetry was looked for, except any that an order of spins or orbitals brings, so the crystal may be unstable against one.", "The hull is built from a list of measured and predicted phases of these elements, in the same method. Most of those were relaxed by a learned potential and then loosely by DFT, which in a few left the potential's cell as it was.", "Tm is calculated as trivalent, with its 4f electrons held in the core, so their moment and levels are left out. Its PAW file is pslibrary's, regenerated with an added f projector that was set by agreement with VASP.", "The gap in r²SCAN is usually too narrow, but the 4f levels that are left out, above all Pr's and Tb's, can really lie inside a wide gap, and make the real one narrower still."], "structure": {"origin_choice": 2, "cell": {"a": 7.026, "c": 6.214}, "sites": [["Tm", "4a", 0, 0.75, 0.125], ["V", "4b", 0, 0.25, 0.375], ["O", "16h", 0, 0.0639, 0.199]], "relaxed_in": "r²SCAN", "before_relaxation": {"source": "a calculated one from the Materials Project", "space_group": "I4_1/amd", "origin_choice": 2, "cell": {"a": 7.022, "c": 6.241}, "sites": [["Tm", "4a", 0, 0.75, 0.125], ["V", "4b", 0, 0.25, 0.375], ["O", "16h", 0, 0.0629, 0.1987]]}}, "values": {"formation_energy_eV_per_atom": -3.325, "energy_above_hull_meV_per_atom": 0, "band_gap_eV": 3.32, "gap_is_direct": true, "least_direct_gap_eV": 3.32, "density_g_per_cm3": 6.15, "volume_Å3_per_atom": 12.78, "magnetic_order_without_4f_moments": "none", "dimensions_of_bonding": 3, "is_polar": false, "nearest_neighbours_Å": {"V–O": 1.7, "Tm–O": 2.25}, "neighbours": {"Tm": "8 O (4 at 2.25 and 4 at 2.40 Å)", "V": "4 O at 1.70 Å [VO₄ tetrahedron, angles 100 to 114°]", "O": "1 V at 1.70 Å and 2 Tm at 2.25 and 2.40 Å"}, "shortest_distances_of_other_pairs_Å": {"Tm–V": 3.11, "Tm–Tm": 3.84, "V–V": 3.84}, "lowest_mixture_of_other_formulas": [{"formula": "TmV3O9", "space_group": "C2/c", "share_of_atoms": 0.542, "formation_energy_eV_per_atom": -2.84, "structure_is_from": "Alexandria"}, {"formula": "Tm3VO7", "space_group": "C222_1", "share_of_atoms": 0.458, "formation_energy_eV_per_atom": -3.568, "structure_is_by_analogy": true}], "energy_above_that_mixture_meV_per_atom": -151}, "measured": ["The measured highest Raman-active phonon that isn't an LO mode is 898 cm⁻¹, at 77 K, by Raman scattering, on a single crystal (Sun, thesis, 1993).", "Measured: band gap 3.7 eV (optical measurement).", "Measured: volume 12.66 Å³/atom (diffraction)."], "notes_on_the_results": {"notes": ["The formation energy is relative to hcp Tm (with weak ferromagnetic 5d moments in r²SCAN; another order or stacking of that metal may lie slightly lower), bcc V and O₂ molecules.", "Another structure of this formula, one built by analogy with a form of TmNbO₄, in space group I4_1/a, lies 23 meV per atom above the crystal.", "The relaxed crystal is itself among the listed phases, one from the Materials Project, and the Materials Project or the COD lists a sample in its space group.", "Formation energies here have false steps from one lanthanide to the next. In our tests against measurement, and relative to La₂O₃, the sesquioxides in plain r²SCAN are bound too weakly by 0.4 eV for each Pr, 0.25 for Nd and 0.1 for Sm, and too strongly for Tb to Tm. The steps are smaller in alloys. The energy above the hull mostly cancels these steps. These calculations overstate the lanthanides' contraction. In our r²SCAN tests against measured cells, insulators' volumes were typically 2% too large with Pr or Nd and 1 to 2% too small with Dy to Tm, against 0.5% too large with Y, La or Lu.", "No moments survive from a start with parallel spins.", "The band gap is direct, at Γ."]}, "run_times": {"relaxation_and_ground_state": ["The learned potential PET-OMat, first guess at the structure, which DFT may not use (12 atoms): 10 s on 4 vCPUs (AMD EPYC).", "Our DFT code, r²SCAN single point, 2 runs (12 atoms): 9 s (4×4×4 k-mesh, spin-polarised) and 11 s (256 k-points) on 4 vCPUs (AMD EPYC).", "Our DFT code, r²SCAN relaxation (12 atoms, 4×4×4 k-mesh, 6 steps): 11 s on 4 vCPUs (AMD EPYC).", "Our DFT code, r²SCAN single point with band energies, 3 runs (12 atoms, 4×4×4 k-mesh): from 8 s (bands at 9 k-points) to 11 s (bands at 60 k-points) on 4 vCPUs (AMD EPYC), summing to 27 s.", "Together these used 4.5 vCPU-minutes."]}}